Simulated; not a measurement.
{"material": "amorphous Si₀.₉Y₀.₁O₁.₆₇N₀.₁₉ on 3C-SiC", "family": "amorphous insulators on silicon, germanium and other cubic channels", "design": {"channel": "3C-SiC", "host": "Si", "guest": "Y", "share": 0.1, "nitrogen": 0.1}, "what": "band alignment of amorphous Si₀.₉Y₀.₁O₁.₆₇N₀.₁₉ and 3C-SiC(001), as the mean of 10 stacks", "method": "A stack is periodic, with two abrupt interfaces on 3C-SiC(001), and has no native oxide, interlayer, hydrogen or fixed charge. Both of the channel's faces end in Si. The insulator has just enough extra anions to take the electrons of the faces' cut bonds. The insulator was melted and quenched between the faces by the learned potential PET-MAD, with every mass set to 25 u, under restraints that keep the channel whole, its back bonds free of anions, the anions apart and the film unpolarised. Then r²SCAN relaxed it for up to about eight steps at one k-point, with the channel's inner planes held, and lined up the two sides by the potentials at their atoms. The insulator's edges are medians over 6 cells of the glass alone, which PET-MAD quenched and r²SCAN relaxed. They are from PBE0 with 1/ε∞ of exact exchange, in one snapshot of PET-MAD's zero-point and 300 K vibrations. The channel's edges are HSE06's at r²SCAN's lattice, with the valence edge raised as spin–orbit coupling raises r²SCAN's. The code is our DFT code, but for the channel's lattice and spin–orbit shift and the glass's ε∞, which are VASP's. The optical permittivity is from r²SCAN in VASP.", "check_against_measurements": {"summary": "This method failed its check, against internal photoemission from one group on 12 channels and photoemission from seven groups on silicon. Between channels, a change in the insulator's conduction edge over the channel's valence edge was 0.68 eV off (root mean square), where 0.5 was allowed and predicting no change gives 0.70. A change of insulator was 0.69 eV off for electrons, against 0.64, and 0.87 for holes, against 0.92. Without silica, both were about twice as far off as predicting no change. Against internal photoemission, the conduction edges of insulators other than silica lay 0.5 eV too low on silicon, on average, and 0.5 eV too high on germanium. Barriers for holes were 0.7 eV too high on average, and Al₂O₃'s and HfO₂'s on silicon 0.9 to 2.3 eV too high. Nine of the alloy channels weren't compared, SiGe among them. The channel's gap, which the barrier for electrons subtracts, is unchecked, as are the density, the permittivity and the bonds.", "properties": {}}, "caveats": ["The potential feels no long-range field, and it sets where the ions near the interface end up, and so the interface's dipole. Melting eight pairs again in r²SCAN moved their mean barriers by up to 0.7 eV, and the standard errors leave that out.", "A stack has a gap if r²SCAN gives it over 0.3 eV at its one k-point. The others are averaged in, and the mean is unsound if they are the majority.", "By our own rule, a cell is partly crystallised if its cations' strongest Bragg peak is over half a perfect crystal's. Glassy ones have 0.15 to 0.4 of it, and some lie between.", "The hybrid's gaps of these glasses can miss those of real films by about 2 eV either way. Silica's is 9.9 eV against a measured 8.9 (Afanas'ev and Stesmans, 2000)."], "against_photoemission": "This very pair wasn't compared. In the check's SiO₂ on 3C-SiC, the insulator's conduction edge over the channel's valence edge is within 0.1 eV of one group's measured value, and the barrier for holes is 1.09 eV above what follows from that group's gap of the insulator. Nitrogen moves the valence edge, and this design may miss by another amount.", "percent_of_stacks_with_a_gap": 100.0, "channel_gap_ev": 2.221, "values": {"electron_barrier_ev": 3.096, "hole_barrier_ev": 2.561, "insulator_gap_ev": 7.878, "density_g_cm3": 2.515, "optical_permittivity": 2.402}, "standard_errors_of_sampling": {"electron_barrier_ev": 0.247, "hole_barrier_ev": 0.259, "insulator_gap_ev": 0.141, "density_g_cm3": 0.038, "optical_permittivity": 0.024}, "standard_deviation_between_stacks_ev": 0.761, "with_the_glass_edges_from": {"r2scan": {"electron_barrier_ev": 2.023, "hole_barrier_ev": 0.355}, "hse06": {"electron_barrier_ev": 2.282, "hole_barrier_ev": 1.099}, "dielectric_dependent_pbe0_at_rest": {"electron_barrier_ev": 3.201, "hole_barrier_ev": 2.576}}, "partly_crystallised_but_counted_with_the_rest": {"stacks": "0 of 10", "cells_of_the_glass": "0 of 6"}, "definitions": "The barrier for holes is the channel's valence edge less the insulator's, and that for electrons is the insulator's conduction edge less the channel's. By our own rule, the glass's valence edge passes over one filled level for every 20 anions, which in oxides usually puts it 0.2 to 0.7 eV under the highest, and with nitrogen can put it further. Its conduction edge passes over up to as many empty levels that are spread over fewer than ten atoms.", "run_times": ["r²SCAN and HSE06 on the channel's crystal in our DFT code (8 atoms): 9 s on 16 vCPUs (AMD EPYC).", "melt, quench and vibrations of the glass with PET-MAD, 6 runs (114 atoms): 2,465 to 4,131 s each on 4 vCPUs (AMD EPYC).", "r²SCAN relaxation of the glass in our DFT code, 6 runs (114 atoms): 252 to 622 s each on 16 vCPUs (Intel Xeon).", "levels of the glass in our DFT code, once with HSE06 and twice with dielectric-dependent PBE0, 6 runs (114 atoms): 255 to 846 s each on 16 vCPUs (Intel Xeon).", "melt and quench of the insulator on the channel with PET-MAD, 10 runs (235 atoms): 722 to 1,293 s each on 16 vCPUs (AMD EPYC, Intel Xeon).", "r²SCAN relaxation of the stack in our DFT code, 10 runs (235 atoms): 107 to 227 s each on 16 vCPUs (Intel Xeon)."]}